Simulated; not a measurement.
{"formula": "PaTcPO", "space_group": "P4/nmm", "property": "orbital make-up of the electronic states", "method": {"name": "r²SCAN, with Löwdin's projections of the states", "program": "our DFT code", "known_error": "In our tests on 61 crystals, our DFT code and VASP agreed within 0.05 eV on a centre and 1 point on a share nine times in ten, but another choice of orbitals often changes a share by 10 to 60% of itself, and typically moves a centre by 0.1 eV, or by 0.3 for an early metal's d and 0.7 for a metal's p."}, "notes": ["Our DFT code projects the states on free atoms' orbitals, made orthogonal by Löwdin's method, and our own script averages over energy, so counts and shares are approximate.", "A shell's centre is the mean energy of the middle 80% of its filled states, over all its element's atoms, and its marks are the means around their 10% and 90% points. Its count includes its share of the bonds, so a formally empty shell has one too.", "What a shell has below the lowest energy that is counted, as in the 2s bands of N, O and F, is left out, so its count can be short.", "Energies are from the Fermi level, and states are counted down to −12 eV. A shell may have gaps between its marks, so its centre is a mean and needn't be a level. Weight in a distant band can pull a mark far out, and the centre too.", "In reality the 5f states of Pa are much changed by spin–orbit coupling and by correlation, which are left out, so their figures are only a rough guide.", "Densities of states are of both spins, and are converged to about 5%, except beside narrow peaks and in dips. Those at the Fermi level are averaged over about 0.1 eV, so beside a steep edge they take in its tail.", "The rest of the states lies in shells that aren't named, such as most elements' outer s, or in no orbital, as between the atoms. Most metals' empty p shells aren't projected on, so their neighbours' counts and shares take in part of that weight.", "The d shell of Pa is wide enough to take in part of the neighbours' states, so its weight in the filled states and at the Fermi level can be too high.", "The remaining notes are on the crystal's structure and ground state.", "Few compounds of Pa have been made, so a missing competing phase is likelier than usual.", "A partly filled 5f shell has several states in r²SCAN, and a calculation can end in one that is up to 0.1 eV per atom above the lowest, with another gap and another ranking of the magnetic orders. In our tests, r²SCAN's volumes for metals with moments on uranium, plutonium or americium ran from 6% too small to 15% too large.", "The ground state's moments on protactinium are the spins alone, without the orbital moments that spin–orbit coupling brings. The real moments on protactinium, and their order, may be quite different, and in many such metals they vanish.", "DFT can miss strong correlation in the 5f bands of protactinium, so the real states at the Fermi level may be quite different.", "r²SCAN can give a metal moments that are too large, or that the real one lacks, and can choose the wrong order."], "structure": {"origin_choice": 2, "cell": {"a": 4.027, "c": 7.571}, "sites": [["Pa", "2c", 0.25, 0.25, 0.3326], ["Tc", "2a", 0.75, 0.25, 0], ["P", "2c", 0.25, 0.25, 0.8425], ["O", "2b", 0.75, 0.25, 0.5]], "relaxed_in": "r²SCAN", "starting_structure": "a calculated one from the Alexandria database"}, "values": {"filled_shells": {"Pa 6d": {"electrons_per_atom": 2.1, "centre_eV": -4.75, "lower_mark_eV": -8.6, "upper_mark_eV": -0.7}, "Pa 5f": {"electrons_per_atom": 1.8, "centre_eV": -1.92, "lower_mark_eV": -6.0, "upper_mark_eV": -0.3}, "Tc 4d": {"electrons_per_atom": 6.3, "centre_eV": -2.72, "lower_mark_eV": -6.1, "upper_mark_eV": -0.6}, "P 3p": {"electrons_per_atom": 3.4, "centre_eV": -4.52, "lower_mark_eV": -6.4, "upper_mark_eV": -2.2}, "O 2p": {"electrons_per_atom": 4.6, "centre_eV": -5.98, "lower_mark_eV": -6.9, "upper_mark_eV": -4.4}}, "states_at_the_fermi_level_per_eV_per_atom": 0.4, "mean_states_per_eV_per_atom_in_ranges_from_the_fermi_level": {"−1.5 to 0 eV": 0.66, "−0.3 to 0 eV": 0.39, "0 to 0.3 eV": 0.6, "0 to 1.5 eV": 1.8}, "shares_at_the_fermi_level_percent": {"Pa 5f": 38, "Tc 4d": 35, "Pa 6d": 14, "P 3p": 6, "O 2p": 1, "the rest": 6}, "states_at_the_fermi_level_per_eV_per_atom_of_its_element": {"Pa 6d": 0.22, "Pa 5f": 0.6, "Tc 4d": 0.56, "P 3p": 0.092, "O 2p": 0.021}}, "ground_state": {"method": "r²SCAN", "program": "our DFT code", "energy_above_hull_meV_per_atom": 10, "magnetic_order": "ferromagnetic"}, "notes_on_the_results": {"notes": ["Within 1.5 eV of the Fermi level the density of states, per eV and atom and averaged over about 0.1 eV, is highest (3.13) at +1.40 eV. Within 1.5 eV of the Fermi level it is lowest (0.37) at −0.10 eV.", "The remaining notes are on the crystal's structure and ground state.", "Spin–orbit coupling takes the ground state's density of states at the Fermi level from 0.40 to 0.50 per eV per atom."]}, "run_times": {"this_property": ["Our DFT code, r²SCAN single point with density of states (8 atoms, 405 k-points, 2,304-point k-mesh for the density of states, spin-polarised): 16 s on 16 vCPUs (AMD EPYC)."]}}